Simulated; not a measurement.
{"formula": "Rh4PdPt2", "space_group": "R-3m", "property": "Bader charges", "method": {"name": "r²SCAN, with Bader's analysis of the density", "program": "our DFT code", "known_error": "In our tests on over 100 crystals, our DFT code's and VASP's mean charges of an element differed by 0.01 e in the median, and by about 0.3 e at most, in perchlorates, where our DFT code's match a calculation with all the electrons."}, "notes": ["A Bader charge is not an oxidation state: in a salt it's usually smaller, and in an alloy it also counts how the atoms share the space.", "Our own script averages the atoms' charges, and gives any maximum of the density on a bond between two like atoms of a non-metal or metalloid to those atoms.", "Electrons between the atoms, as in an electride, count as an atom's unless the density has a maximum there.", "The values leave out spin–orbit coupling.", "The remaining notes are on the crystal's structure and ground state.", "The magnetic orders were compared without spin–orbit coupling, which is strong on Rh, and can change which is lowest."], "caution": "The crystal's structure or ground state is in some doubt; see the notes after the results.", "values": {"mean_charges_e": {"Rh": 0.08, "Pd": -0.03, "Pt": -0.15}, "mean_basin_volumes_Å3": {"Rh": 13.9, "Pd": 14.3, "Pt": 15.3}}, "structure": {"cell": {"a": 2.728, "c": 46.787}, "sites": [["Rh", "6c", 0, 0, 0.1439], ["Rh", "6c", 0, 0, 0.2857], ["Pd", "3a", 0, 0, 0], ["Pt", "6c", 0, 0, 0.429]], "relaxed_in": "r²SCAN", "starting_structure": "a calculated one from the Alexandria database"}, "ground_state": {"method": "r²SCAN", "program": "our DFT code", "energy_above_hull_meV_per_atom": 50, "magnetic_order": "ferromagnetic", "kind_of_order_is_decided_in_this_method": false}, "notes_on_the_results": {"notes": ["The remaining notes are on the crystal's structure and ground state.", "The magnetic order is undecided, since the lowest states are too close to rank with confidence. DFT often gives a metal weak moments that the real one lacks, so this one's may not be real."]}, "run_times": {"this_property": ["Our DFT code, r²SCAN single point with Bader charges (7 atoms, 1,250 k-points, spin-polarised): 39 s on 16 vCPUs (AMD EPYC)."]}}